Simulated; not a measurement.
{"formula": "LaNi3Au2", "space_group": "P6/mmm", "property": "optical response and colour of a metal", "method": {"name": "r²SCAN", "program": "dft", "known_error": "In our tests on 21 metals, its reflectance near 633 nm missed the measured one by 4 percentage points in the median, but by 19 to 28 in copper, TiN and AuAl₂, and in an earlier test by 38 in VN."}, "notes": ["The spectrum is that of independent particles, without local fields or spin–orbit coupling. The free electrons' damping isn't calculated, but taken as 0.1 eV. The transitions between bands are smeared by 0.1 eV, and their lifetimes, which would smooth peaks and dips, are left out.", "A reflectance is a flat surface's at normal incidence, and the colour is that of its mirror reflection in daylight. They and ε are means over polarisations. The film is free-standing and has that mean ε, and the sunlight is AM1.5G. The sphere is far smaller than the wavelength, and a value for a range is a mean over photon energy.", "r²SCAN puts the filled d bands of Au too high, so any transitions from them begin too low, in a true metal by some tenths of an eV. These are the figures of the magnetic order that is given, and can change much with that order. The plasma energy and colour can be far off if the moments are false. r²SCAN misplaces the f levels of La, so the transitions from or to them are unreliable.", "The lowest plasmon is taken as the first energy at which ε₁ rises through zero with an ε₂ under 2, or under 5 if that zero is sharp. The strongest peak of energy loss can lie far higher. Over 8 eV ε₁ often grazes zero, so the plasmon can be many eV wide, and another zero could have counted. Its energy hasn't been tested against measurement."], "caution": "The crystal's structure or ground state is in some doubt; see the notes after the results.", "values": {"unscreened_plasma_energy_of_free_electrons_eV": 3.45, "least_unscreened_plasma_energy_over_polarisations_eV": 2.93, "polarisation_of_plasmon_and_onset": "along c", "lowest_plasmon_eV": 10.5, "interband_onset_eV": null, "reflectance_percent": {"450 nm": 52, "550 nm": 57, "633 nm": 58, "650 nm": 58}, "permittivity_at_633_nm": {"ε1": -2.7, "ε2": 22}, "interband_ε2": {"0.5 eV": 52, "0.75 eV": 61, "1 eV": 43, "1.25 eV": 35, "1.5 eV": 25, "2 eV": 21, "3 eV": 12, "5 eV": 5.6}, "plasmonic_quality_−ε1/ε2_at_633_nm": 0.13, "colour_CIELAB": {"L*": 80, "a*": 1, "b*": 5, "C*": 5}, "sunlight_absorbed_by_an_opaque_piece_percent": 40, "daylight_through_a_10_nm_film_percent": 25, "width_of_hyperbolic_range_eV": 0.0, "absorption_of_a_small_sphere_in_water_um2_per_um3": {"400 to 700 nm": 17, "700 to 1350 nm": 4.6}, "mean_interband_ε2_from_800_to_2500_nm": 44}, "structure": {"cell": {"a": 5.285, "c": 4.188}, "sites": [["La", "1a", 0, 0, 0], ["Ni", "3g", 0.5, 0, 0.5], ["Au", "2c", "1/3", "2/3", 0]], "relaxed_in": "r²SCAN", "starting_structure": "a calculated one from the Alexandria database"}, "ground_state": {"method": "r²SCAN", "program": "dft", "energy_above_hull_meV_per_atom": 112, "magnetic_order": "ferromagnetic", "kind_of_order_is_decided_in_this_method": false}, "notes_on_the_results": {"notes": ["The free electrons' plasma energy is 3.45 eV (2.9 across c and 4.3 along c). The plasmon is given for light polarised along c, where the crystal conducts best. That polarisation's ε₁ first rises through zero at 0.55 eV, but with an ε₂ of 88 that is too damped to count as a plasmon. The lowest zero that is sharp, or has little loss, is the plasmon at 10.50 eV.", "Up to 8 eV, the mean ε₂ of the transitions between bands has a local peak of 63 at 0.7 eV. For light polarised along c, the ε₂ of the transitions between bands is already over 1 at 0.3 eV, the lowest energy that is looked at, so no onset is given. A clear window, in which it stays under 1 just above the plasmon, is looked for only where the plasmon lies under 5 eV.", "At 633 nm, depending on the polarisation, it reflects 56% across c and 62% along c, a contrast of 5 points by the unrounded values.", "The absorption of a small sphere of it in water has no strong, clear peak between 0.5 and 5 eV, but rises to 90 μm² per μm³ by 5 eV. The sphere's plasmon needs ε₁ near −3.5 and a small ε₂.", "From 6.92 eV to 8 eV, the highest that is looked at, ε₁ is negative for one polarisation and positive for another, and that is the widest of several such stretches. But to count as hyperbolic it has to be larger in size than ε₂ in both, and no such range is 0.05 eV wide. Within that stretch it comes nearest at 7.60 eV, where ε is −1.9 + 4.7i across c and 0.69 + 3.2i along c.", "The remaining notes are on the crystal's structure and ground state.", "The magnetic order is undecided, since the lowest states are too close to rank with confidence. DFT often gives a metal weak moments that the real one lacks, so this one's may not be real."]}, "run_times": {"this_property": ["r²SCAN single point with independent-particle optics (6 atoms, 1,200 k-points, 111 bands, k·p interpolation between the k-points, spin-polarised): 4.5 min on 4 vCPUs (AMD EPYC)."]}}